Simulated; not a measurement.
{"formula": "Mg2Sn3O8", "space_group": "P6_3mc", "property": "spin–orbit splittings at the band edges", "method": {"name": "r²SCAN with spin–orbit coupling", "program": "dft", "known_error": "In our tests on 11 semiconductors with no atom heavier than tellurium, r²SCAN's split-off energies were typically 5% under the measured ones (in Carrier and Wei, arXiv:cond-mat/0403409), while its gaps are usually too narrow, and its spin splittings have had only one test against measurement (Sakano et al., arXiv:1205.3005)."}, "notes": ["The bands, and so the gap, were made self-consistent with spin–orbit coupling, with no atom moved.", "The remaining notes are on the crystal's structure and ground state.", "The gap in r²SCAN is typically 20 to 30% too narrow, by our tests."], "caution": "The crystal's structure or ground state is in some doubt; see the notes after the results.", "structure": {"cell": {"a": 6.245, "c": 9.33}, "sites": [["Mg", "2b", "1/3", "2/3", 0], ["Mg", "2b", "1/3", "2/3", 0.3733], ["Sn", "6c", 0.1644, 0.8356, 0.6597], ["O", "2a", 0, 0, 0.0455], ["O", "2b", "1/3", "2/3", 0.7798], ["O", "6c", 0.1692, 0.8308, 0.2618], ["O", "6c", 0.4817, 0.5183, 0.5326]], "relaxed_in": "r²SCAN", "starting_structure": "a calculated one from the Materials Project"}, "values": {"r²SCAN_gap_without_the_coupling_eV": 2.89, "r²SCAN_gap_with_the_coupling_eV": 2.89, "valence_top_at": "Γ", "conduction_bottom_at": "Γ", "valence_spin_splitting_meV": 0, "valence_spin_splitting_coefficient_α_eV_Å": "under 0.05", "conduction_spin_splitting_meV": 0, "conduction_spin_splitting_coefficient_α_eV_Å": "under 0.05"}, "ground_state": {"method": "r²SCAN", "program": "dft", "energy_above_hull_meV_per_atom": 67, "magnetic_order": "none"}, "notes_on_the_results": {"notes": ["Without the coupling, neither edge is a threefold level that lies clear of the other bands, so no split-off energy is given.", "Spins at the valence edge: the band's two branches lie within 1 meV of each other. Near Γ they have no splitting that is linear in k, or one with a coefficient under 0.05 eV Å.", "Spins at the conduction edge: the band's two branches lie within 1 meV of each other. Near Γ they have no splitting that is linear in k, or one with a coefficient under 0.05 eV Å.", "The remaining notes are on the crystal's structure and ground state.", "Learned potentials relaxed some other structures of this formula and put them higher, and DFT didn't calculate them, so one may still be lower."]}, "run_times": {"this_property": ["r²SCAN+SOC single point with band energies (26 atoms, 48 k-points, with a search for the band edges over many further k-points): 54 s on 16 vCPUs (Intel Xeon)."]}}